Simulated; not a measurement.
{"formula": "Zr2VMo3", "space_group": "R-3m", "property": "optical response and colour of a metal", "method": {"name": "r²SCAN", "program": "dft", "known_error": "In our tests on 21 metals, its reflectance near 633 nm missed the measured one by 4 percentage points in the median, but by 19 to 28 in copper, TiN and AuAl₂, and in an earlier test by 38 in VN."}, "notes": ["The spectrum is that of independent particles, without local fields or spin–orbit coupling. The free electrons' damping isn't calculated, but taken as 0.1 eV. The transitions between bands are smeared by 0.1 eV, and their lifetimes, which would smooth peaks and dips, are left out.", "A reflectance is a flat surface's at normal incidence, and the colour is that of its mirror reflection in daylight. They and ε are means over polarisations. The film is free-standing and has that mean ε, and the sunlight is AM1.5G. The sphere is far smaller than the wavelength, and a value for a range is a mean over photon energy.", "The lowest plasmon is taken as the first energy at which ε₁ rises through zero with an ε₂ under 2, or under 5 if that zero is sharp. The strongest peak of energy loss can lie far higher. Over 8 eV ε₁ often grazes zero, so the plasmon can be many eV wide, and another zero could have counted. Its energy hasn't been tested against measurement."], "structure": {"cell": {"a": 5.317, "c": 13.082}, "sites": [["Zr", "6c", 0, 0, 0.375], ["V", "3a", 0, 0, 0], ["Mo", "9d", 0.5, 0, 0.5]], "relaxed_in": "r²SCAN", "starting_structure": "a calculated one from the Alexandria database"}, "values": {"unscreened_plasma_energy_of_free_electrons_eV": 4.44, "least_unscreened_plasma_energy_over_polarisations_eV": 3.65, "polarisation_of_plasmon_and_onset": "across c", "lowest_plasmon_eV": 10.24, "interband_onset_eV": null, "reflectance_percent": {"450 nm": 61, "550 nm": 66, "633 nm": 64, "650 nm": 64}, "permittivity_at_633_nm": {"ε1": -0.04, "ε2": 40}, "interband_ε2": {"0.5 eV": 74, "0.75 eV": 46, "1 eV": 40, "1.25 eV": 45, "1.5 eV": 47, "2 eV": 40, "3 eV": 22, "5 eV": 14}, "plasmonic_quality_−ε1/ε2_at_633_nm": 0.0, "colour_CIELAB": {"L*": 84, "a*": -1, "b*": 3, "C*": 3}, "sunlight_absorbed_by_an_opaque_piece_percent": 36, "daylight_through_a_10_nm_film_percent": 12, "width_of_hyperbolic_range_eV": 0.0, "absorption_of_a_small_sphere_in_water_um2_per_um3": {"400 to 700 nm": 9.5, "700 to 1350 nm": 2.9}, "mean_interband_ε2_from_800_to_2500_nm": 48}, "ground_state": {"method": "r²SCAN", "program": "dft", "energy_above_hull_meV_per_atom": 0, "magnetic_order": "none"}, "notes_on_the_results": {"notes": ["The free electrons' plasma energy is 4.44 eV (4.8 across c and 3.7 along c). The plasmon is given for light polarised across c, where the crystal conducts best. That polarisation's ε₁ first rises through zero at 0.90 eV, but with an ε₂ of 43 that is too damped to count as a plasmon. The lowest zero that is sharp, or has little loss, is the plasmon at 10.24 eV.", "Up to 8 eV, the mean ε₂ of the transitions between bands has a local peak of 48 at 1.4 eV. For light polarised across c, the ε₂ of the transitions between bands is already over 1 at 0.3 eV, the lowest energy that is looked at, so no onset is given. A clear window, in which it stays under 1 just above the plasmon, is looked for only where the plasmon lies under 5 eV.", "At 633 nm, by axis, ε is 1.1 + 40i across c and −2.2 + 39i along c.", "The absorption of a small sphere of it in water has no strong, clear peak between 0.5 and 5 eV, but rises to 38 μm² per μm³ by 5 eV. The sphere's plasmon needs ε₁ near −3.5 and a small ε₂.", "From 0.64 eV to 0.90 eV, ε₁ is negative for one polarisation and positive for another, and that is the widest of several such stretches. But to count as hyperbolic it has to be larger in size than ε₂ in both, and no such range is 0.05 eV wide. Within that stretch it comes nearest at 0.81 eV, where ε is −9.8 + 47i across c and 8.7 + 44i along c."]}, "run_times": {"this_property": ["r²SCAN single point with independent-particle optics (6 atoms, 8×8×8 k-mesh, 62 empty bands, k·p interpolation between the k-points): 9.8 min on 4 vCPUs (AMD EPYC)."]}}